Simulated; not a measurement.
{"formula": "Ce3Rh2", "space_group": "R-3", "property": "a calculation that gave no result", "of": {"calculation": "relaxation and ground state"}, "method": {"name": "r²SCAN", "program": "dft"}, "structure": {"cell": {"a": 8.727, "c": 16.486}, "sites": [["Ce", "3a", 0, 0, 0], ["Ce", "6c", 0, 0, 0.2048], ["Ce", "18f", 0.0162, 0.2568, 0.5934], ["Rh", "18f", 0.0206, 0.6167, 0.5703]], "relaxed_in": null, "starting_structure": "a calculated one from the Materials Project"}, "notes_on_the_results": {"notes": ["It was stopped before it finished."]}, "run_times": {"relaxation_and_ground_state": ["r²SCAN single point, 2 runs (15 atoms, spin-polarised): 4.5 min (32 k-points) and 20 min (3×3×3 k-mesh) on 4 vCPUs (AMD EPYC).", "r²SCAN single point, 23 runs (light settings): from 50 s (15 atoms, 162 k-points) to 1.8 h (15 atoms, 162 k-points, spin-polarised) on 16 vCPUs (AMD EPYC), summing to 7.6 h.", "r²SCAN single point, 19 runs (15 atoms, spin-polarised): from 15 min to 37 min (both of those: 162 k-points, light settings) on 32 vCPUs (AMD EPYC), summing to 7.2 h.", "r²SCAN relaxation, 2 runs (15 atoms, spin-polarised, 9 steps): 13 min (5×5×5 k-mesh) and 28 min (50 k-points) on 16 vCPUs (AMD EPYC).", "r²SCAN relaxation (15 atoms, 324 k-points, spin-polarised, 10 steps): 1.7 h on 32 vCPUs (AMD EPYC).", "r²SCAN relaxation, with its SCF unconverged, 2 runs (15 atoms, spin-polarised): 3.1 min (50 k-points) and 8.1 min (324 k-points) on 16 vCPUs (AMD EPYC).", "r²SCAN single point, with its SCF unconverged, 9 runs (15 atoms, spin-polarised): from 7.5 min (324 k-points) to 2.5 h (162 k-points, light settings) on 16 vCPUs (AMD EPYC), summing to 12 h.", "r²SCAN single point, stopped by an error (15 atoms, 162 k-points, spin-polarised, light settings): 8.7 min on 16 vCPUs (AMD EPYC).", "Together these used 624 vCPU-hours."]}}